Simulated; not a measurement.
{"film": "amorphous In–Ti oxide (In:Ti = 5:1)", "defect": "an oxygen vacancy", "method": "Plane-wave PAW DFT in our DFT code, at the one k-point (¼, ¼, ¼) and at the film's own fixed lattice. r²SCAN found the structures, with the middle of a smooth cutoff at 330 eV in the searches and then at 540 eV. HSE06, DD-PBE0 and HISS are single points at those structures, at 510 eV. DD-PBE0 has 1/ε∞ = 0.24 of exact exchange, by the film's calculated ε∞, and HISS is a double range-separated hybrid. An even number of electrons was relaxed without spin, and then tested for a lower magnetic state in r²SCAN, but in the hybrids' single points only at saddles with a narrow gap, and where Ti has about a fifth or more of r²SCAN's highest filled level. \"HSE06, relaxed\" is no single point, but has each structure converged again in HSE06. At each charge DFT relaxed starting structures about the site, and for a full shell that stayed there a learned potential proposed more. The lowest form at the site was taken, which needn't be the lowest in the cell. Where hops were searched, it then settled, step by step, into any lower minimum that it reaches with its electrons kept, either over less than 0.2 eV or, if that minimum is no hop away, by a way no higher than its lowest hop. Values are for the settled form unless they say otherwise. No search was made for single electrons on one or two Ti ions, which r²SCAN may not hold. A vacancy lies at that O site of the perfect film which is left over when all O are matched to those by the least movement, so it can move while trapped electrons stay on some of the same metals. An ionised one often settles at another site, and its main level then includes that move. Annealing, which wasn't done, would let an ionised one find lower sites and the glass close up further about it, and so raise its levels. Where no other start held two electrons, some moved metals or an O by 1 to 3 Å to make room for them, and how fast such a form arises is unknown. A formation energy has the Fermi level at the conduction edge, counts O from ½O₂ and H from ½H₂ at rest, and has Kumagai and Oba's correction for a charge's images. A level (q/q′) is the Fermi level at which those charges tie. Levels are counted from the same method's conduction edge in the perfect cell, with its atoms at rest, so a negative one is in the gap and a positive one in the band. A hop moves an O or H by over 1.5 Å to another site, or changes what an H is bonded to. It keeps any trapped electrons at every minimum and saddle on its way, and in r²SCAN has a barrier back of at least 0.15 eV. Its barrier is r²SCAN's highest saddle over the start, with no zero-point energy or correction for images. Where it has several, those within 0.1 eV of that one were tested too, and some lower ones, as where its prefactor is large. Its rate adds the waiting time over any of them that lengthens the wait by a quarter or more in some method. An untested one may still be the slowest. A rate is along that one way, and counts no time in any minimum but the start. A hop's end may fall further. A single hop may be undone, so these aren't the activation energies of diffusion. Rates are from harmonic transition-state theory with quantum modes and no thermal expansion, times Skodje and Truhlar's tunnelling factor for a parabolic barrier. A prefactor is one saddle's rate divided by exp(−barrier/kT), so it includes the zero-point energy, which the barrier leaves out. Every method's rate has r²SCAN's prefactor, in which any other mode within 15 cm⁻¹ of zero counts as 15. A site that has no such form, as one that traps nothing, has no value. A hop is a site's lowest of its sort in r²SCAN, even where the defect would sooner ionise. A site has no value where none of that sort was converged, and may have none where its search suggests a lower one, so those that have one needn't be typical. Nor has it one in a method in which the hop is shallow, with a filled level at its start or a counted saddle over the conduction edge or within 0.3 eV of it. Two sites of a cell that give the same values, as where they lead to one form, count once. Each quantity is over the sites that have it in all the methods shown, and a method that lacks over a fifth of its sites isn't shown. Sites are grouped by the metals about the vacant site, the hydroxyl's O or the hydride, and for a level about the O that was taken out.", "film's_making": "The film is modelled by 6 cubic and periodic cells of 155 atoms, with no surface and no hydrogen of their own. They're fully oxidised (In at +3, Ti at +4), so no cation dopes them, and they have no carriers. A learned potential cooled each from a melt, at 30 K/ps from 1,900 to 700 K, at no pressure. Its cations began mixed at random, and cells so small can't show whether they would separate. 1 more of this film's cells was dropped for beginning to crystallise. r²SCAN relaxed the cells to zero pressure, though a cube keeps a shear stress, mostly of 1 to 2 GPa, and aged them: it put a vacancy (neutral, and +2) or a proton at each O, or a hydride beside each metal atom, relaxed, undid that and relaxed again, and kept forms that were over 0.04 eV lower with no O–O or metal–metal bond. A wider search can still find lower ones. A sputtered or ALD film isn't made so, and its structure may differ.", "known_errors": {"levels": "A random sample of defects was repeated, across some tens of amorphous oxides of In or Sn with various other cations. At the same structures, 34 r²SCAN levels differed in VASP by 0.03 eV, and 70 formation energies by 0.05 (root mean squares; 2 and 4% of the gap). From each method's conduction edge, 136 levels lay on average 0.53 eV higher in r²SCAN than in the RPA with G₀W₀'s edge, and 0.38 higher in HSE06 (20 and 14% of G₀W₀'s gap). DD-PBE0's and HISS's differed from the RPA's by 2 and 4% of it (root mean squares), though their gaps are 19 and 23% wider. None of those was a one-electron level, or that of a hydroxyl's own search. The following tests are of the same methods in amorphous In–Ga–Zn oxides, and not in this film. At 34 sites r²SCAN's search was repeated with twice the effort and another seed. Of their 60 forms, 49 kept their energy within 0.05 eV. Seven came out lower, by up to 0.4 eV (about 30% of r²SCAN's gap), and four higher, by up to 0.75. Forms in five compositions were relaxed again in cells eight times as large, in r²SCAN at the lower cutoff and with no new search. Some bare vacancies then gave their electrons to the band, and fell by 0.4 to 1.5 eV (30% of r²SCAN's gap or more), so the small cell can hold forms that a film wouldn't. They were all three neutral ones whose filled level lay within 0.3 eV of the conduction edge, three of 13 from there to 0.7, and seven of nine at +1 within 0.6, but none of 13 deeper forms. With electrons kept at the defect, 39 levels moved by 0.05 eV (root mean square; 4% of that gap), and 81 formation energies by 0.06, but 20 others, in which more than five atoms move over 0.5 Å, by 0.18 (15%). Where the ionised vacancy barely stays at its site, how far it settles depends on the search. ", "hops": "A random sample of defects was repeated, across some tens of amorphous oxides of In or Sn with various other cations. At the same structures, 55 r²SCAN barriers differed in VASP by 0.04 eV (root mean square; 5% of their mean). Against the RPA at the same structures, 227 barriers differed by 14% of their mean in r²SCAN, 8% in HSE06, 7% in DD-PBE0 and 18% in HISS (root mean squares). On average r²SCAN's were 7% lower, and HISS's 7% higher. The following tests are of the same methods in amorphous In–Ga–Zn oxides, and not in this film. At 34 sites r²SCAN's search was repeated with twice the effort and another seed. Of their 50 lowest barriers, 37 stayed within 0.05 eV. The rest moved by a median of 24%, and three several-fold, mostly as the defect began in another form. At the full cutoff and with opposite finite differences, 12 hops' r²SCAN prefactors moved by 0.08 of a decade (root mean square; 20%), but the harmonic approximation itself wasn't tested. Converged again in cells eight times as large, in r²SCAN at the lower cutoff, 61 barriers moved by 0.10 eV (root mean square; 12% of their mean), and most where the defect rearranges the film widely. Nine more had saddles whose filled level lay over r²SCAN's conduction edge or within 0.3 eV of it, and at least four of those ionised. Even with their electrons kept at the defect, the nine fell by 25% on average (17% in HSE06 at those structures), and two by over 75%. "}, "lab_check": {"levels": "Nothing that this method gives for defects in this film has been checked against measurements. Against six measured amorphous oxides with Sn or Mg, HSE06's gaps were on average 31% too narrow, and HISS's and DD-PBE0's 12 and 15% off (root mean squares). What follows is of the same method in oxides of In, Ga and Zn alone. We found no measured thermodynamic level or formation energy of this defect in an amorphous film, so those and their trends with composition are unchecked. In crystalline ZnO, each method makes the vacancy deep, with no stable +1 charge, as is observed. Its filled level's depth there was 32% (1.0 eV) less than its absorption peak's energy in HSE06, which misses our bar of 0.8 eV, and 9 to 11% less in DD-PBE0 and HISS. With no bar set, 53 neutral vacancies' filled levels in amorphous InGaZnO₄ were compared with the mean optical depths of states in two sorts of transistor, which were put down to vacancies only by comparison with DFT. On average HSE06's were 17 and 31% too shallow, DD-PBE0's 36 and 13% too deep, and HISS's within 15%. HSE06's gap of amorphous InGaZnO₄ is 21% under measured ones, and DD-PBE0's and HISS's are 8 to 9% over.", "hops": "Nothing that this method gives for defects in this film has been checked against measurements. Against six measured amorphous oxides with Sn or Mg, HSE06's gaps were on average 31% too narrow, and HISS's and DD-PBE0's 12 and 15% off (root mean squares). What follows is of the same method in oxides of In, Ga and Zn alone. We found no measured barrier or rate that is known to be this defect's, so these values are unchecked. Models of films' anneals and transistors' drift that were built on like calculations have missed their tests against measurements."}, "density_g/cm³": 6.37, "sites": "24 in 6 cells, each chosen at random, apart from its cell's others", "of_which_are_in_a_lower_form_of_their_cell,_to_which_the_defect_led,_and_needn't_be_typical": 2, "mean_gap_eV": {"r²SCAN": 1.72, "HSE06": 2.66, "DD-PBE0": 3.28, "HISS": 3.57, "HSE06, relaxed": 2.71}, "sites_that_trap_no_further_electrons_in_r²SCAN,_which_alone_searched_them": 5, "other_sites_by_their_stable_charge_at_the_conduction_edge,_before_any_hop": {"r²SCAN": {"+2": 18, "0": 1}, "HSE06": {"+2": 17, "0": 2}, "DD-PBE0": {"+2": 13, "0": 6}, "HISS": {"+2": 13, "0": 6}, "HSE06, relaxed": {"+2": 12, "0": 3}}, "sites_whose_lowest_way_out_found_in_r²SCAN_is_to_ionise,_by_charge": {"0": 18}, "the level (+2/0) from the conduction edge, in eV": {"sites": 19, "mean": {"r²SCAN": 0.57, "HSE06": 0.41, "DD-PBE0": 0.12, "HISS": 0.15}, "standard_deviation": {"r²SCAN": 0.36, "HSE06": 0.35, "DD-PBE0": 0.35, "HISS": 0.36}, "least": {"r²SCAN": -0.17, "HSE06": -0.3, "DD-PBE0": -0.59, "HISS": -0.57}, "most": {"r²SCAN": 1.44, "HSE06": 1.28, "DD-PBE0": 1.0, "HISS": 1.0}, "HSE06's_mean_by_the_metals": {"In3": "0.16 at 7 sites", "In3Ti": "0.58 at 3 sites", "In4": "0.37 at 5 sites"}, "note": "It leaves out the 5 at which r²SCAN traps nothing, and so is probably too deep for the film as a whole. At 2 of those 19 sites it rests on a form that is shallow in r²SCAN, with a filled level over the conduction edge or within 0.3 eV of it, and half or more of such forms ionised in a larger cell of an In–Ga–Zn oxide."}, "the level (+2/0) from the conduction edge once each charge has made the most downhill of its lowest few hops, if any, in eV": {"sites": 19, "mean": {"r²SCAN": 0.67, "HSE06": 0.51, "DD-PBE0": 0.22, "HISS": 0.24}, "standard_deviation": {"r²SCAN": 0.33, "HSE06": 0.32, "DD-PBE0": 0.32, "HISS": 0.32}, "least": {"r²SCAN": 0.18, "HSE06": 0.0, "DD-PBE0": -0.28, "HISS": -0.3}, "most": {"r²SCAN": 1.44, "HSE06": 1.28, "DD-PBE0": 1.0, "HISS": 1.0}, "HSE06's_mean_by_the_metals": {"In3": "0.27 at 7 sites", "In3Ti": "0.69 at 3 sites", "In4": "0.49 at 5 sites"}, "note": "It leaves out the 5 at which r²SCAN traps nothing, and so is probably too deep for the film as a whole. At 2 of those 19 sites it rests on a form that is shallow in r²SCAN, with a filled level over the conduction edge or within 0.3 eV of it, and half or more of such forms ionised in a larger cell of an In–Ga–Zn oxide."}, "the level (+2/0) from the conduction edge with both charges at the chosen site, before any settling elsewhere, in eV": {"sites": 17, "mean": {"r²SCAN": 0.12, "HSE06": -0.04, "DD-PBE0": -0.33, "HISS": -0.33}, "standard_deviation": {"r²SCAN": 0.4, "HSE06": 0.41, "DD-PBE0": 0.41, "HISS": 0.43}, "least": {"r²SCAN": -0.55, "HSE06": -0.75, "DD-PBE0": -1.04, "HISS": -1.09}, "most": {"r²SCAN": 0.84, "HSE06": 0.7, "DD-PBE0": 0.41, "HISS": 0.46}, "HSE06's_mean_by_the_metals": {"In3": "-0.34 at 7 sites", "In3Ti": "0.24 at 3 sites", "In4": "0.14 at 3 sites"}, "note": "It leaves out the 5 at which r²SCAN traps nothing, and so is probably too deep for the film as a whole. At 2 of those 17 sites it rests on a form that is shallow in r²SCAN, with a filled level over the conduction edge or within 0.3 eV of it, and half or more of such forms ionised in a larger cell of an In–Ga–Zn oxide."}, "the formation energy at charge +2, in eV": {"sites": 20, "mean": {"r²SCAN": 2.65, "HSE06": 2.7, "DD-PBE0": 3.28, "HISS": 3.7, "HSE06, relaxed": 2.76}, "standard_deviation": {"r²SCAN": 0.49, "HSE06": 0.49, "DD-PBE0": 0.49, "HISS": 0.52, "HSE06, relaxed": 0.49}, "least": {"r²SCAN": 1.98, "HSE06": 2.01, "DD-PBE0": 2.58, "HISS": 3.0, "HSE06, relaxed": 2.04}, "most": {"r²SCAN": 3.68, "HSE06": 3.7, "DD-PBE0": 4.28, "HISS": 4.85, "HSE06, relaxed": 3.77}, "HSE06's_mean_by_the_metals": {"In2Ti": "2.76 at 5 sites", "In3": "2.85 at 7 sites", "In3Ti": "2.75 at 3 sites", "In4": "2.61 at 3 sites"}}, "the formation energy at charge 0, in eV": {"sites": 18, "mean": {"r²SCAN": 3.66, "HSE06": 3.41, "DD-PBE0": 3.41, "HISS": 3.88, "HSE06, relaxed": 3.39}, "standard_deviation": {"r²SCAN": 0.61, "HSE06": 0.62, "DD-PBE0": 0.63, "HISS": 0.65, "HSE06, relaxed": 0.63}, "least": {"r²SCAN": 2.8, "HSE06": 2.56, "DD-PBE0": 2.56, "HISS": 3.05, "HSE06, relaxed": 2.57}, "most": {"r²SCAN": 4.89, "HSE06": 4.6, "DD-PBE0": 4.61, "HISS": 5.1, "HSE06, relaxed": 4.56}, "HSE06's_mean_by_the_metals": {"In3": "2.93 at 6 sites", "In3Ti": "3.77 at 4 sites", "In4": "3.10 at 4 sites"}, "note": "At 2 of those 18 sites it rests on a form that is shallow in r²SCAN, with a filled level over the conduction edge or within 0.3 eV of it, and half or more of such forms ionised in a larger cell of an In–Ga–Zn oxide."}, "the trapped electrons' Kohn–Sham level, where it's the highest filled one, at charge 0, from the conduction edge, in eV": {"sites": 18, "mean": {"r²SCAN": -0.65, "HSE06": -1.13, "DD-PBE0": -1.73, "HISS": -1.58, "HSE06, relaxed": -1.25}, "standard_deviation": {"r²SCAN": 0.34, "HSE06": 0.4, "DD-PBE0": 0.41, "HISS": 0.47, "HSE06, relaxed": 0.37}, "least": {"r²SCAN": -1.3, "HSE06": -1.89, "DD-PBE0": -2.5, "HISS": -2.46, "HSE06, relaxed": -1.9}, "most": {"r²SCAN": -0.16, "HSE06": -0.48, "DD-PBE0": -1.05, "HISS": -0.77, "HSE06, relaxed": -0.69}, "HSE06's_mean_by_the_metals": {"In3": "-1.41 at 6 sites", "In3Ti": "-1.04 at 4 sites", "In4": "-1.09 at 4 sites"}, "note": "It leaves out any site whose level is buried in the valence band in one of these methods, and so may be too shallow. At 2 of those 18 sites it rests on a form that is shallow in r²SCAN, with a filled level over the conduction edge or within 0.3 eV of it, and half or more of such forms ionised in a larger cell of an In–Ga–Zn oxide."}, "the barrier of the lowest hop found at charge +2 (the vacancy moves), in eV": {"sites": 23, "mean": {"r²SCAN": 0.52, "HSE06": 0.52, "DD-PBE0": 0.52, "HISS": 0.56}, "standard_deviation": {"r²SCAN": 0.31, "HSE06": 0.33, "DD-PBE0": 0.33, "HISS": 0.39}, "least": {"r²SCAN": 0.19, "HSE06": 0.16, "DD-PBE0": 0.16, "HISS": 0.11}, "most": {"r²SCAN": 1.39, "HSE06": 1.45, "DD-PBE0": 1.44, "HISS": 1.64}, "HSE06's_mean_by_the_metals": {"In3": "0.54 at 7 sites", "In3Ti": "0.33 at 3 sites", "In4": "0.54 at 4 sites"}}, "log10 of the rate per second of the lowest hop found at charge +2 (the vacancy moves), at 100 °C": {"sites": 23, "mean": {"r²SCAN": 5.8, "HSE06": 5.8, "DD-PBE0": 5.8, "HISS": 5.3}, "standard_deviation": {"r²SCAN": 4.3, "HSE06": 4.4, "DD-PBE0": 4.4, "HISS": 5.1}}, "log10 of the rate per second of the lowest hop found at charge +2 (the vacancy moves), at 250 °C": {"sites": 23, "mean": {"r²SCAN": 7.8, "HSE06": 7.8, "DD-PBE0": 7.9, "HISS": 7.4}, "standard_deviation": {"r²SCAN": 3.1, "HSE06": 3.2, "DD-PBE0": 3.2, "HISS": 3.6}}, "log10 of the rate per second of the lowest hop found at charge +2 (the vacancy moves), at 400 °C": {"sites": 23, "mean": {"r²SCAN": 8.9, "HSE06": 9.0, "DD-PBE0": 9.0, "HISS": 8.7}, "standard_deviation": {"r²SCAN": 2.5, "HSE06": 2.5, "DD-PBE0": 2.5, "HISS": 2.8}, "note": "At 1 of the 24 sites the hop is too fast for the theory in some method, and the mean takes its formula's rate all the same, up to kT/h."}, "the barrier of the lowest hop found at charge 0 (the vacancy moves), in eV": {"sites": 9, "mean": {"DD-PBE0": 1.47}, "standard_deviation": {"DD-PBE0": 0.53}, "least": {"DD-PBE0": 0.76}, "most": {"DD-PBE0": 2.32}, "note": "In r²SCAN the defect would probably ionise first at 8 of them, and the hop is shallow at 5 of them, where a larger cell would probably lower its barrier."}, "log10 of the rate per second of the lowest hop found at charge 0 (the vacancy moves), at 100 °C": {"sites": 9, "mean": {"DD-PBE0": -6.4}, "standard_deviation": {"DD-PBE0": 7.3}}, "log10 of the rate per second of the lowest hop found at charge 0 (the vacancy moves), at 250 °C": {"sites": 9, "mean": {"DD-PBE0": -0.8}, "standard_deviation": {"DD-PBE0": 5.3}}, "log10 of the rate per second of the lowest hop found at charge 0 (the vacancy moves), at 400 °C": {"sites": 9, "mean": {"DD-PBE0": 2.3}, "standard_deviation": {"DD-PBE0": 4.2}}}